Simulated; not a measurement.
{"formula": "LiTaF6", "space_group": "R-3", "property": "surface energy and band edges", "of": {"face": "(1 1 -2 6)", "termination": "half a plane of F, with F at 0.31 Å, half a plane of F at 1.31 Å and LiTa at 1.49 Å beneath it as cut"}, "method": {"name": "r²SCAN on a slab, with HSE06 for the band edges that are marked so", "program": "dft", "known_error": "In our tests on ten faces, ionisation energies were on average 0.4 eV off in HSE06 and 0.8 in r²SCAN, and up to 1.1 and 1.7 too low (MgO), and seven faces' affinities 0.3 and 0.4 eV off on average, and up to 0.9 and 1.2; the surface energy is untested."}, "notes": ["The band edges are the crystal's own, and leave out the face's states in the gap.", "The cut isn't flat, but goes round some atoms.", "The cut breaks 9.6 Li–F (2.01 Å) bonds per nm², for the two new faces together.", "The slab is bare and stoichiometric. A learned potential (PET-OMat) chose its cut and starting positions, from which r²SCAN relaxed it, with its middle held. A reconstruction may have been missed.", "The remaining notes are on the crystal's structure and ground state.", "The gap of a halide in r²SCAN is typically 25 to 35% too narrow, by our tests.", "With spin–orbit coupling a gap in r²SCAN is usually too narrow, so it needn't be nearer the real one than the gap without."], "caution": "Some of these results are doubtful; see the notes after them.", "values": {"surface_energy_J_per_m2": 0.22, "ionisation_energy_eV": 10.96, "electron_affinity_eV": 3.84, "ionisation_energy_hse06_eV": 12.13, "electron_affinity_hse06_eV": 3.47, "gap_at_face_eV": 6.64, "filled_surface_states_above_valence_top_eV": 0.48, "tensile_surface_stress_averaged_over_directions_N_per_m": 0.1, "outer_atoms_move_out_from_slab_middle_A": {"F": 0.14}}, "structure": {"cell": {"a": 5.205, "c": 13.618}, "sites": [["Li", "3a", 0, 0, 0], ["Ta", "3b", 0, 0, 0.5], ["F", "18f", 0.0088, 0.4023, 0.2475]], "relaxed_in": "r²SCAN", "starting_structure": "a calculated one from the Materials Project", "slab": {"atoms": 80, "thickness_A": 17.1, "surface_cell": {"a": 7.53, "b": 9.01, "gamma": 113.5}}}, "ground_state": {"method": "r²SCAN", "program": "dft", "energy_above_hull_meV_per_atom": 0, "magnetic_order": "none"}, "notes_on_the_results": {"notes": ["The gap is wider than any in our tests, so the band edges may be off by more than in those.", "The values leave out spin–orbit coupling, which takes the crystal's gap from 7.12 to 6.97 eV, and can move both band edges.", "Another cut of this face gives 0.22 J/m²."]}, "run_times": {"this_property": ["The learned potential PET-OMat, first guess at the structure, which DFT may not use (8 atoms): 13 s on 4 vCPUs (AMD EPYC).", "The learned potential PET-OMat, screening and relaxations of candidate slabs, 3 runs (at most 128 atoms): from 2.3 min (1 face) to 9.6 min (14 faces) on 16 vCPUs (AMD EPYC), summing to 16 min.", "r²SCAN relaxation in a fixed cell, 2 runs (cell with vacuum, 6 steps): 25 s (24 atoms, 12 k-points) and 72 s (56 atoms, 6 k-points) on 4 vCPUs.", "r²SCAN relaxation in a fixed cell, 6 runs (cell with vacuum): from 16 s (40 atoms, 12 k-points, 6 steps) to 58 s (32 atoms, 12 k-points, 6 steps) on 16 vCPUs (AMD EPYC), summing to 3.2 min.", "r²SCAN single point, 7 runs: from 6 s (8 atoms, 108 k-points) to 42 s (56 atoms, 9 k-points, cell with vacuum) on 4 vCPUs, summing to 2.3 min.", "r²SCAN single point, 8 runs (cell with vacuum): from 10 s (56 atoms, 4 k-points) to 28 s (40 atoms, 16 k-points) on 16 vCPUs, summing to 2.2 min.", "r²SCAN single point with band energies, 4 runs (cell with vacuum): from 26 s (48 atoms, 12 k-points, bands at 29 k-points) to 39 s (80 atoms, 9 k-points, bands at 17 k-points) on 16 vCPUs (AMD EPYC), summing to 2.2 min.", "r²SCAN single point with band energies (8 atoms, 4×4×4 k-mesh, bands at 1 k-point): 4 s on 4 vCPUs (AMD EPYC).", "HSE06 single point with band energies (8 atoms, 4×4×4 k-mesh, bands at 1 k-point): 6 s on 16 vCPUs (AMD EPYC).", "HSE06 single point, 4 runs (cell with vacuum): from 28 s (24 atoms, 9 k-points) to 53 s (56 atoms, 4 k-points) on 16 vCPUs, summing to 2.9 min.", "Together these used 7.3 vCPU-hours.", "These runs were for 4 cuts of its faces together."]}}